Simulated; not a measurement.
{"formula": "AlTaO4", "space_group": "Pnc2", "property": "refractive index and optical absorption", "method": {"name": "r²SCAN by independent particles, moved to HSE06's gap, without excitons, local fields, phonons or spin–orbit coupling", "program": "dft", "known_error": "In our tests on 54 crystals with direct gaps over 1.2 eV, it missed the refractive index measured below the gap by 3% on average, while Abbe numbers were about a quarter too high, and absorption near the edge was often only half the measured."}, "notes": ["The onsets share the error of HSE06's gap. In our tests on 35 oxides of early transition metals to which it gave over 4 eV, HSE06's gap was always wider than the measured one, mostly an edge of absorption, by 1.0 eV on average.", "Coordinates of k are in the reciprocal axes of the conventional cell.", "The remaining notes are on the crystal's structure and ground state.", "In a wide-gap oxide of Ti, V, Nb, Ta, Mo or W, the gap in r²SCAN is typically 0 to 15% below the measured edge of absorption, by our tests."], "caution": "Some of these results are doubtful; see the notes after them.", "structure": {"cell": {"a": 4.836, "b": 4.583, "c": 5.467}, "sites": [["Al", "2a", 0, 0, 0], ["Ta", "2b", 0.5, 0, 0.3481], ["O", "4c", 0.1715, 0.2343, 0.271], ["O", "4c", 0.3202, 0.7166, 0.5442]], "relaxed_in": "r²SCAN", "starting_structure": "a calculated one from the Alexandria database"}, "values": {"refractive_index_at_long_wavelengths": 2.04, "electronic_permittivity": 4.15, "refractive_index_at_589_nm": 2.08, "refractive_index_at_589_nm_by_polarisation": {"along a": 2.11, "along b": 2.11, "along c": 2.0}, "birefringence_at_long_wavelengths": 0.109, "birefringence_at_589_nm": 0.119, "abbe_number": 39, "onset_of_direct_absorption_at_1_per_μm_eV": 5.58, "onset_above_band_gap_eV": 0.31, "onset_of_direct_absorption_at_10_per_μm_eV": 5.69, "direct_absorption_at_589_nm_per_μm": 0, "efficiency_of_an_ideal_solar_cell_0.5_μm_thick_by_direct_absorption_percent": 0.0}, "ground_state": {"method": "r²SCAN", "program": "dft", "energy_above_hull_meV_per_atom": 40, "magnetic_order": "none"}, "notes_on_the_results": {"notes": ["Every transition is moved up by 1.15 eV, which makes the least direct gap 5.52 eV, as in HSE06. The band gap in HSE06 is 5.28 eV, and without phonons nothing is absorbed between the two.", "The transition across r²SCAN's least direct gap, at a point near k = (0, 0.26, 0), is weak: its Kane energy 2|p|²/m is 0.04 eV, as a mean over polarisations (0.13 along a, 0.00 along b and 0.00 along c). The first transition at that point whose mean Kane energy is 1 eV or more lies 1.25 eV higher.", "Some polarisation reaches 1 per μm at 5.55 eV, and at 5.65 eV all of them do, a spread of 0.09 eV. By axis, it is first reached at 5.55 eV along a, 5.65 eV along b and 5.59 eV along c.", "Up to 13 eV, the mean ε₂, smoothed, has peaks of 6.0 at 7.3 eV and 5.1 at 11.6 eV.", "Spin–orbit coupling, which is left out, narrows the least direct gap by 0.10 eV, and may move the onsets by as much.", "The remaining notes are on the crystal's structure and ground state.", "The crystal lies 40 meV per atom above another structure of this formula, a measured one (COD 9004254) in space group Pbcn."]}, "run_times": {"this_property": ["HSE06 single point with band energies (12 atoms, 54 k-points, bands at 10 k-points): 19 s on 16 vCPUs (AMD EPYC).", "r²SCAN single point with independent-particle optics, 2 runs (12 atoms, 150 k-points): 13 s (1 k-point for the optics, 29 empty bands) and 3.1 min (40 empty bands) on 4 vCPUs (AMD EPYC).", "Together these used 18 vCPU-minutes."]}}